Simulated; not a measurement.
{"formula": "Ca3Sn", "space_group": "P6_3/mmc", "property": "relaxed structure and formation energy", "method": {"name": "r²SCAN", "program": "dft", "known_error": "On alloys and other crystals with few anions or none in our tests, it missed measured formation enthalpies by 0.05 eV per atom and volumes by 1.5% on average. Its competing phases and elements may have used any of our builds. Put on one zero, their energies agreed within 0.13 meV per atom in nine of ten, but about one magnetic run in fifty ended in another state."}, "notes": ["A learned potential took the relaxation's first steps, and DFT finished it. No distortion of lower symmetry was looked for, except any that an order of spins or orbitals brings, so the crystal may be unstable against one.", "The values with spin–orbit coupling rest on a further run, with no atom moved. All the others leave it out.", "The hull is built from a list of measured and predicted phases of these elements, in the same method. Most of those were relaxed by a learned potential and then loosely by DFT, which in a few left the potential's cell as it was.", "The states at the Fermi level are averaged over about 0.1 eV.", "The formation energy is relative to fcc Ca and grey Sn.", "r²SCAN puts grey tin, the reference for Sn, about 0.1 eV per atom too far below white tin, the metal (against the real difference in Mehl et al., arXiv:2010.07168). So a metal's formation energy can be about 0.1 eV too high for each Sn atom, as our fit to measured intermetallics also finds, with a wide scatter. That changes its energy above the hull only where elemental Sn is a competing phase."], "values": {"formation_energy_eV_per_atom": -0.524, "energy_above_hull_meV_per_atom": 50, "cohesive_energy_eV_per_atom": 2.9, "band_gap_eV": 0.0, "states_at_fermi_level_per_eV_per_atom": 0.28, "unenhanced_sommerfeld_coefficient_mJ_per_K2_per_mol_of_atoms": 0.65, "density_g_per_cm3": 3.18, "volume_Å3_per_atom": 31.16, "magnetic_order": "none", "formation_energy_with_spin_orbit_eV_per_atom": -0.524, "band_gap_with_spin_orbit_eV": 0.0, "states_at_fermi_level_with_spin_orbit_per_eV_per_atom": 0.28, "dimensions_of_bonding": 3, "is_polar": false, "nearest_neighbours_Å": {"Ca–Sn": 3.44}, "neighbours": {"Ca": "4 Sn (2 at 3.44 and 2 at 3.59 Å) and 8 Ca (2 at 3.46, 4 at 3.53 and 2 at 3.71 Å)", "Sn": "12 Ca (6 at 3.44 and 6 at 3.59 Å) [anticuboctahedron]"}, "lowest_mixture_of_other_formulas": [{"formula": "Ca2Sn", "space_group": "Pnma", "share_of_atoms": 0.75, "formation_energy_eV_per_atom": -0.766, "structure_is_from": "the Materials Project"}, {"formula": "Ca", "share_of_atoms": 0.25}], "energy_above_that_mixture_meV_per_atom": 50}, "structure": {"cell": {"a": 7.169, "c": 5.601}, "sites": [["Ca", "6h", 0.8275, 0.655, 0.25], ["Sn", "2c", "1/3", "2/3", 0.25]], "relaxed_in": "r²SCAN", "before_relaxation": {"source": "a calculated one from the Alexandria database", "space_group": "P6_3/mmc", "cell": {"a": 7.18, "c": 5.626}, "sites": [["Ca", "6h", 0.8277, 0.6554, 0.25], ["Sn", "2c", "1/3", "2/3", 0.25]]}}, "notes_on_the_results": {"notes": ["Another structure of this formula, one built by analogy with a form of Mg₃Sn, in space group P6_3/m, lies 3 meV per atom below the crystal, which counts as a tie, and its volume is about 2% larger.", "The relaxed crystal is itself among the listed phases, one built by analogy.", "No moments survive from a start with parallel spins.", "It has no gap, as the valence and conduction bands overlap, by at least 0.63 eV.", "With spin–orbit coupling it has no gap, as the valence and conduction bands overlap by at least 0.64 eV. Without it there is none, as they overlap by at least 0.63 eV. The two overlaps come from different k-points, so a change in them needn't all be the coupling's."]}, "run_times": {"relaxation_and_ground_state": ["The learned potential PET-MAD, first guess at the structure, which DFT may not use (8 atoms): 9 s on 4 vCPUs (AMD EPYC).", "r²SCAN single point, 4 runs (8 atoms): from 8 s (175 k-points, light settings) to 22 s (175 k-points, spin-polarised, light settings) on 4 vCPUs (Intel Xeon), summing to 63 s.", "r²SCAN relaxation (8 atoms, 189 k-points, 4 steps): 17 s on 4 vCPUs (Intel Xeon).", "r²SCAN single point with band energies, 2 runs (8 atoms, 252 k-points): 6 s (bands at 96 k-points) and 7 s (bands at 250 k-points) on 16 vCPUs (AMD EPYC).", "r²SCAN single point with band energies (8 atoms, 252 k-points, bands at 21 k-points): 14 s on 4 vCPUs (Intel Xeon).", "r²SCAN single point with density of states (8 atoms, 80 k-points, 640-point k-mesh for the density of states): 18 s on 4 vCPUs (Intel Xeon).", "r²SCAN+SOC single point with density of states (8 atoms, 80 k-points, 640-point k-mesh for the density of states): 13 s on 16 vCPUs (AMD EPYC).", "r²SCAN+SOC single point with band energies (8 atoms, 80 k-points, bands at 10 k-points): 5 s on 16 vCPUs (AMD EPYC).", "Together these used 16 vCPU-minutes."]}}